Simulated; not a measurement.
{"formula": "CrNb2Se4", "space_group": "C2/m", "property": "relaxed structure and formation energy", "method": {"name": "r²SCAN", "program": "dft", "known_error": "On magnetic metals in our tests, it missed measured formation enthalpies by 0.08 eV per atom and volumes by 2% on average."}, "notes": ["A learned potential took the relaxation's first steps, and DFT finished it. No distortion of lower symmetry was looked for, except any that an order of spins or orbitals brings, so the crystal may be unstable against one.", "The hull is built from a list of measured and predicted phases of these elements, in the same method. Most of those were relaxed by a learned potential and then loosely by DFT, which in a few left the potential's cell as it was.", "In our tests the cohesive energies of 22 transition metals missed by 0.4 eV per atom on average, and a compound carries its elements' errors in proportion.", "The states at the Fermi level are averaged over about 0.1 eV.", "A label such as Se1 counts that element's sites, in the structure's order.", "The formation energy is relative to antiferromagnetic bcc Cr, bcc Nb and trigonal Se.", "Our list of phases has no other structure of this formula, so none was compared.", "Without a U, r²SCAN can turn an insulating sulfide or selenide with moments into a metal, as r²SCAN did GaV₄S₈ in our tests, though most such metals had no gap in HSE06 either.", "r²SCAN can give a metal moments that are too large, or that the real one lacks, and can choose the wrong order.", "r²SCAN puts the magnetic metals Cr, Fe and Co too low in energy beside many of their compounds, so this crystal's energy above the hull may be too high."], "structure": {"cell": {"a": 13.764, "b": 3.517, "c": 6.364, "beta": 115.2}, "sites": [["Cr", "2a", 0, 0, 0], ["Nb", "4i", 0.2568, 0, 0.3232], ["Se", "4i", 0.1022, 0, 0.4501], ["Se", "4i", 0.3635, 0, 0.0197]], "relaxed_in": "r²SCAN", "before_relaxation": {"source": "a measured one from the Crystallography Open Database", "space_group": "C2/m", "cell": {"a": 13.563, "b": 3.481, "c": 6.28, "beta": 115.16}, "sites": [["Cr", "2a", 0, 0, 0], ["Nb", "4i", 0.2575, 0, 0.32], ["Se", "4i", 0.101, 0, 0.446], ["Se", "4i", 0.3647, 0, 0.0254]]}}, "values": {"formation_energy_eV_per_atom": -0.955, "energy_above_hull_meV_per_atom": 19, "cohesive_energy_eV_per_atom": 4.74, "band_gap_eV": 0.0, "states_at_fermi_level_per_eV_per_atom": 0.3, "unenhanced_sommerfeld_coefficient_mJ_per_K2_per_mol_of_atoms": 0.72, "density_g_per_cm3": 6.6, "volume_Å3_per_atom": 19.91, "magnetic_order": "antiferromagnetic", "kind_of_order_is_decided_in_this_method": true, "net_moment_μB_per_formula_unit": 0.0, "dimensions_of_bonding": 3, "is_polar": false, "nearest_neighbours_Å": {"Nb–Se": 2.56, "Cr–Se": 2.6}, "neighbours": {"Cr": "6 Se (2 at 2.60 and 4 at 2.62 Å) and 2 Nb at 3.25 Å [CrSe₆ octahedron, angles 85 to 95°]", "Nb": "6 Se at 2.56 to 2.88 Å, 2 Nb at 2.92 Å and 1 Cr at 3.25 Å [NbSe₆ octahedron, uneven bonds, angles 77 to 111°]", "Se1": "3 Nb (2 at 2.56 and 1 at 2.58 Å) and 1 Cr at 2.60 Å", "Se2": "2 Cr at 2.62 Å and 3 Nb (2 at 2.74 and 1 at 2.88 Å)"}, "shortest_distances_of_other_pairs_Å": {"Cr–Cr": 3.52}, "lowest_mixture_of_other_formulas": [{"formula": "CrNb3Se6", "space_group": "P6_322", "share_of_atoms": 0.952, "formation_energy_eV_per_atom": -1.023, "structure_is_from": "the Materials Project"}, {"formula": "Cr", "share_of_atoms": 0.048}], "energy_above_that_mixture_meV_per_atom": 19}, "measured": ["Measured at an unlisted temperature: a = 13.563 Å, b = 3.481 Å, c = 6.280 Å and β = 115.16° (Meerschaut et al., Journal of Solid State Chemistry 31, 31, 1980; COD 1527788). The relaxed volume is 3.9% larger. In the measured cell, the relaxed fractional coordinates put every atom within 0.04 Å of its measured place.", "Measured: volume 19.17 Å³/atom (diffraction)."], "notes_on_the_results": {"notes": ["The relaxed crystal is itself among the listed phases, one from the Materials Project, and the Materials Project or the COD lists a sample in its space group."]}, "run_times": {"relaxation_and_ground_state": ["r²SCAN single point (7 atoms, 64 k-points, spin-polarised): 27 s on 4 vCPUs (Intel Xeon).", "r²SCAN single point, 15 runs (spin-polarised): from 9 s (7 atoms, 400 k-points, light settings) to 2.5 min (28 atoms, 120 k-points, light settings) on 16 vCPUs, summing to 9.6 min.", "r²SCAN relaxation, 3 runs (spin-polarised): from 1.7 min (14 atoms, 180 k-points, 5 steps) to 4.6 min (14 atoms, 150 k-points, 8 steps) on 16 vCPUs, summing to 8.1 min.", "r²SCAN single point with band energies (14 atoms, 384 k-points, bands at 236 k-points, spin-polarised): 3.2 min on 16 vCPUs (AMD EPYC).", "Together these used 5.6 vCPU-hours."]}}